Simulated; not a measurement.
{"formula": "TbS2", "space_group": "P2_1/c", "property": "relaxed structure and formation energy", "method": {"name": "r²SCAN", "program": "our DFT code", "known_error": "On compounds of trivalent lanthanides with 4f in the core in our tests, it missed measured volumes by 1.5% and five formation enthalpies by 0.1 eV per atom on average. Its competing phases and elements may have used one too. Put on one zero, their energies agreed within 0.13 meV per atom in nine of ten, but about one magnetic run in fifty ended in another state."}, "notes": ["A learned potential took the relaxation's first steps, and DFT finished it. No distortion of lower symmetry was looked for, except any that an order of spins or orbitals brings, so the crystal may be unstable against one.", "The hull is built from a list of measured and predicted phases of these elements, in the same method. Most of those were relaxed by a learned potential and then loosely by DFT, which in a few left the potential's cell as it was.", "A label such as S1 counts that element's sites, in the structure's order.", "The formation energy is relative to hcp Tb (taken without spin, though weak 5d moments would lower that metal by about 20 meV per atom in r²SCAN with 4f frozen) and orthorhombic S₈.", "Tb is calculated as trivalent, with its 4f electrons held in the core, so their moment and levels are left out. Its PAW file is pslibrary's, regenerated with an added f projector that was set by agreement with VASP.", "Holding 4f in the core leaves false steps in formation energy from one lanthanide to the next. The energy above the hull mostly cancels these steps. A frozen 4f shell overstates the lanthanides' contraction. In our r²SCAN tests against measured cells, insulators' volumes were typically 2% too large with Pr or Nd and 1 to 2% too small with Dy to Tm, against 0.5% too large with Y, La or Lu."], "caution": "Some of these results are doubtful; see the notes after them.", "structure": {"cell": {"a": 7.911, "b": 3.918, "c": 7.863, "beta": 90.13}, "sites": [["Tb", "4e", 0.2249, 0.2116, 0.3709], ["S", "4e", 0.1315, 0.7385, 0.1256], ["S", "4e", 0.4967, 0.6604, 0.3897]], "relaxed_in": "r²SCAN", "before_relaxation": {"source": "a calculated one from the Materials Project", "space_group": "P2_1/c", "cell": {"a": 7.908, "b": 3.917, "c": 7.871, "beta": 90.24}, "sites": [["Tb", "4e", 0.2247, 0.2109, 0.371], ["S", "4e", 0.1316, 0.7382, 0.1257], ["S", "4e", 0.4964, 0.6589, 0.39]]}}, "values": {"formation_energy_eV_per_atom": -2.016, "energy_above_hull_meV_per_atom": 0, "band_gap_eV": 0.63, "gap_is_direct": false, "least_direct_gap_eV": 1.39, "density_g_per_cm3": 6.08, "volume_Å3_per_atom": 20.31, "magnetic_order_without_4f_moments": "none", "dimensions_of_bonding": 3, "is_polar": false, "nearest_neighbours_Å": {"S–S": 2.14, "Tb–S": 2.77}, "neighbours": {"Tb": "9 S at 2.77 to 3.05 Å", "S1": "5 Tb at 2.77 to 3.03 Å", "S2": "1 S at 2.14 Å and 4 Tb at 2.78 to 3.05 Å"}, "shortest_distances_of_other_pairs_Å": {"Tb–Tb": 3.92}, "lowest_mixture_of_other_formulas": [{"formula": "Tb2S3", "space_group": "Pnma", "share_of_atoms": 0.833, "formation_energy_eV_per_atom": -2.41, "structure_is_from": "the Materials Project"}, {"formula": "S", "share_of_atoms": 0.167}], "energy_above_that_mixture_meV_per_atom": -8}, "notes_on_the_results": {"notes": ["With a gap as narrow as this crystal's, r²SCAN can put the wrong valley lowest, as it does in Ge.", "Through its 9 S, Tb shares faces with 4 Tb, edges with 8 Tb, and corners with 4 Tb.", "Another structure of this formula, one built by analogy with a form of CeS₂, in space group Pnma, lies 7 meV per atom above the crystal.", "The relaxed crystal is itself among the listed phases, one from the Materials Project, and the Materials Project or the COD lists a sample in its space group.", "No moments survive from a start with parallel spins.", "The band gap is indirect, from the zone-boundary point k = (0.5, 0.5, −0.5) to Γ. The least direct gap lies at Γ. Here k is in the reciprocal axes of the conventional cell.", "At its size, the gap in r²SCAN is typically 20 to 40% too narrow, by our tests, and can be under half the real one."]}, "run_times": {"relaxation_and_ground_state": ["Our DFT code, r²SCAN single point, 3 runs (12 atoms): from 10 s (168 k-points) to 16 s (192 k-points) on 4 vCPUs (AMD EPYC), summing to 38 s.", "Our DFT code, r²SCAN relaxation (12 atoms, 72 k-points, 6 steps): 8 s on 16 vCPUs (AMD EPYC).", "Our DFT code, r²SCAN single point with band energies (12 atoms, 90 k-points, bands at 167 k-points): 8 s on 16 vCPUs (AMD EPYC).", "Our DFT code, r²SCAN single point with band energies, 3 runs (12 atoms, 90 k-points): from 8 s (bands at 6 k-points) to 16 s (bands at 28 k-points) on 4 vCPUs (AMD EPYC), summing to 34 s.", "Together these used 9.1 vCPU-minutes."]}}